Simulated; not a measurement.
{"formula": "AcSnRuO6", "space_group": "P-31c", "property": "magnetic ordering temperature, exchange couplings and magnons", "method": {"name": "r²SCAN fit to collinear orders' energies, with a classical Monte Carlo", "program": "The DFT code and UppASD 6.0.2", "known_error": "On insulators in our tests, it came within a quarter of the measured ordering temperature for 8 of 17, and was mostly too high."}, "notes": ["These values belong to the calculated collinear order, which may well not be the real one, and another order would have others.", "The couplings are from the energies of collinear orders, with the relaxed crystal held. 10 runs were made, in cells of up to 36 atoms. The k-meshes have 24 to 48 points.", "The model leaves out anisotropy, which can hold a collinear order against a small gain.", "The Curie–Weiss temperature is much rougher than an ordering temperature, and can have the wrong sign where couplings compete.", "A coupling's neighbours are the number of such pairs that an atom of its first site has, on average.", "With the same couplings, quantum spins S would have mean-field and Curie–Weiss temperatures (S + 1)/S times as large as these classical ones.", "The values leave out spin–orbit coupling.", "The remaining notes are on the crystal's structure and ground state.", "The magnetic orders were compared without spin–orbit coupling, which is strong on Ru, and can change which is lowest.", "r²SCAN can choose the wrong magnetic order, or give one to a crystal that really has none."], "caution": "Some of these results are doubtful; see the notes after them.", "structure": {"cell": {"a": 5.326, "c": 10.699}, "sites": [["Ac", "2b", 0, 0, 0], ["Sn", "2c", "1/3", "2/3", 0.25], ["Ru", "2d", "2/3", "1/3", 0.25], ["O", "12i", 0.0153, 0.3817, 0.6464]], "relaxed_in": "r²SCAN", "starting_structure": "a calculated one from the Alexandria database"}, "values": {"neel_temperature_K": null, "mean_field_temperature_K": null, "curie_weiss_temperature_K": -110, "model_keeps_the_order": false, "magnon_bandwidth_meV": null, "mean_spins_with_what_they_induce_μB": {"Ru": 3.0}, "chief_couplings": [{"pair": "Ru–Ru", "distance_Å": 5.33, "neighbours": 6, "spins": "67% opposed", "J_meV": -3.92}, {"pair": "Ru–Ru", "distance_Å": 6.17, "neighbours": 6, "spins": "33% opposed", "J_meV": -0.28}, {"pair": "Ru–Ru", "distance_Å": 8.15, "neighbours": 6, "spins": "opposed", "J_meV": -0.54}]}, "ground_state": {"method": "r²SCAN", "program": "dft", "energy_above_hull_meV_per_atom": 0, "magnetic_order": "antiferromagnetic"}, "notes_on_the_results": {"notes": ["They are fitted to E = −Σ J e·e over pairs of unit vectors, so a positive J favours parallel spins. There are 3 couplings, out to 8.2 Å, which take in those of longer bonds. The fit misses the energies by 0.03 meV per spin, where those energies span 20 meV per spin.", "All of one atom's couplings add up to: Ru +10.6 meV. In such a sum each counts as positive where it favours this order. In the model, parallel spins lie 20 meV per spin above this order, with the structure held.", "Cooled in UppASD, the model ends in a spiral or canted state, 0.72 meV per spin below this order. That gain is 12.0% of the cooled state's energy. In that state the Ru–Ru pairs at 5.33 Å that are parallel in this order have a mean cosine of −0.14, and the Ru–Ru pairs at 5.33 Å that are opposed in this order have a mean cosine of −0.66.", "In a classical Monte Carlo (UppASD) the cooled state orders at 16 K, against 46 K in mean field. Since that state isn't the collinear order that was calculated, neither of its temperatures is given as a value.", "The remaining notes are on the crystal's structure and ground state.", "Without a U, the gap in r²SCAN of a compound with moments on an open d shell can be several times too narrow."]}, "run_times": {"this_property": ["r²SCAN single point, 8 runs (36 atoms, spin-polarised): from 33 s (25 k-points) to 74 s (24 k-points) on 16 vCPUs (Intel Xeon), summing to 6.9 min.", "r²SCAN single point, 2 runs (18 atoms, 48 k-points, spin-polarised): 46 to 56 s each on 4 vCPUs (Intel Xeon).", "UppASD, classical Heisenberg Monte Carlo temperature scan with the model's ground state (4 spins and 36 couplings per cell, supercells of some thousands of spins): 37 s on 16 vCPUs (Intel Xeon).", "Together these used 2.1 vCPU-hours."]}}